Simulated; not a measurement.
{"formula": "UO3", "space_group": "Pm-3m", "property": "electric field gradients and quadrupole couplings", "method": {"name": "r²SCAN", "program": "dft", "known_error": "In our tests on 74 crystals, 83 quadrupole couplings of various elements lay typically 10% from the measured ones, and within 25% four times in five, though small ones can be far off."}, "notes": ["The gradients are for atoms at rest. Vzz is the tensor's principal value of largest size. A coupling is the size of eQVzz/h, for the isotope's tabulated quadrupole moment Q (Stone, IAEA, INDC(NDS)-0833, 2021).", "Spin–orbit coupling is left out, which can move the gradients at and beside U. In our tests it moved some heavy elements' by next to nothing, and Bi's in Bi₂Se₃ by over half.", "The remaining notes are on the crystal's structure and ground state.", "A real form can lie above another if it is made at high pressure or temperature. DFT can also misrank two forms, as r²SCAN puts rutile above anatase, and hcp Co above bcc.", "Where empty 5f levels set the gap, that in r²SCAN can be far narrower than a hybrid functional's, and we haven't tested it against measurement.", "With spin–orbit coupling a gap in r²SCAN is usually too narrow, so it needn't be nearer the real one than the gap without."], "caution": "The crystal's structure or ground state is in some doubt; see the notes after the results.", "structure": {"cell": {"a": 4.14}, "sites": [["U", "1a", 0, 0, 0], ["O", "3d", 0.5, 0, 0]], "relaxed_in": "r²SCAN", "starting_structure": "a measured one from the Crystallography Open Database"}, "values": {"sites": {"U": {"Vzz_1e21_V_per_m2": 0.0}, "O": {"Vzz_1e21_V_per_m2": 3.9, "asymmetry": 0.0, "Vzz_axis": "along ⟨100⟩ (towards a neighbouring U)", "isotope": "17O", "quadrupole_coupling_size_MHz": 2.41, "highest_NQR_line_MHz": 0.724}}}, "ground_state": {"method": "r²SCAN", "program": "dft", "energy_above_hull_meV_per_atom": 19, "magnetic_order": "none"}, "notes_on_the_results": {"notes": ["Among the atoms of O, Vzz lies along 3 different directions.", "By Löwdin's projections, O's p orbital along the axis of Vzz holds 1.45 electrons, and the two across it 1.60 each on average. These counts move charge from anions to cations, so they compare only between sites with like neighbours, and to about 0.03 electron. In our tests an imbalance of under 0.2 electron followed the gradient poorly.", "The remaining notes are on the crystal's structure and ground state.", "The crystal lies 19 meV per atom above another structure of this formula, one from our own calculations in space group I4/mmm."]}, "run_times": {"this_property": ["r²SCAN single point with electric field gradients (4 atoms, 9×9×9 k-mesh): 5 s on 4 vCPUs (AMD EPYC).", "r²SCAN single point (4 atoms, 9×9×9 k-mesh): 4 s on 4 vCPUs (AMD EPYC).", "Together these used 36 vCPU-seconds."]}}